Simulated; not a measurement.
{"material": "amorphous Ge₄₈Se₃₂Te₂₀", "nominal_atomic_percent": {"Ge": 48.0, "Se": 32.0, "Te": 20.0}, "how_its_cells_were_made": "A learned potential (a NEP) cooled 6 melts of about 100 atoms (starting temperature 1200 K) at 0.7 to 2.1 K/ps, under 0.3 GPa, and another, PET-MAD, annealed them. VASP, in r²SCAN+rVV10 without spin, then relaxed each glass's atoms and volume at 0 K. The melts were cooled under a load, which was chosen to bring six trial glasses near their measured densities. So fast a quench leaves more disorder than a real glass has, and the composition may really crystallise or unmix.", "cell": "Number 2 of 6. One cell's values scatter about the glass's.", "atoms_in_the_cell": {"Ge": 48, "Se": 32, "Te": 20}, "structure": {"method": "A learned potential's quench, last relaxed in r²SCAN+rVV10 by our DFT code.", "cubic_cell_side_angstrom": 14.126, "positions_angstrom": {"Ge": [[13.06, 9.96, 13.99], [12.8, 13.0, 11.89], [11.15, 7.38, 11.93], [4.67, 8.82, 7.71], [0.24, 3.84, 7.16], [6.35, 8.13, 3.46], [2.68, 11.49, 8.09], [6.68, 7.62, 11.28], [7.79, 4.06, 1.37], [9.74, 0.86, 8.85], [6.48, 7.14, 13.94], [1.15, 5.63, 3.58], [5.58, 9.47, 9.9], [1.39, 6.05, 6.59], [4.17, 3.74, 13.71], [8.94, 12.83, 11.82], [11.09, 13.08, 5.45], [4.17, 11.96, 3.12], [3.94, 2.34, 11.38], [3.34, 7.55, 1.46], [9.07, 3.49, 11.11], [0.06, 9.2, 10.66], [4.05, 0.79, 7.78], [14.05, 1.08, 12.23], [11.88, 5.81, 5.35], [10.68, 10.26, 9.83], [10.87, 2.05, 2.98], [6.06, 0.54, 13.19], [0.55, 14.03, 5.36], [0.81, 3.78, 9.65], [5.59, 13.8, 4.73], [11.95, 3.78, 13.96], [14.13, 2.48, 0.35], [3.7, 0.25, 13.92], [9.98, 7.4, 5.56], [8.86, 10.31, 8.08], [8.41, 7.86, 7.52], [6.03, 2.98, 3.67], [9.55, 8.36, 1.69], [9.65, 10.23, 3.47], [2.32, 7.97, 7.85], [11.97, 4.29, 3.33], [3.05, 6.43, 11.67], [9.01, 1.16, 4.63], [8.94, 12.13, 6.42], [10.67, 10.64, 0.15], [7.01, 2.75, 7.4], [0.74, 12.3, 1.77]], "Se": [[4.4, 10.93, 6.54], [10.34, 1.37, 11.22], [8.52, 6.85, 9.67], [1.25, 6.4, 1.39], [1.86, 12.22, 4.07], [13.49, 7.84, 12.87], [3.1, 5.64, 4.89], [13.94, 7.2, 4.98], [10.99, 12.99, 13.46], [8.53, 5.82, 13.96], [6.55, 2.91, 13.57], [8.79, 6.73, 3.59], [9.15, 3.28, 8.53], [5.08, 5.8, 10.66], [12.04, 12.25, 9.68], [6.87, 0.75, 2.92], [3.19, 2.06, 1.19], [11.07, 9.49, 5.33], [11.98, 8.22, 9.61], [7.25, 9.17, 1.12], [1.8, 13.7, 7.79], [0.14, 3.52, 3.72], [13.19, 12.05, 5.69], [0.06, 9.94, 1.95], [2.36, 0.36, 11.85], [1.45, 7.1, 9.92], [11.97, 5.66, 1.37], [7.1, 11.24, 9.43], [13.77, 1.73, 9.96], [0.31, 11.5, 12.71], [8.01, 3.44, 5.23], [12.17, 4.85, 7.46]], "Te": [[9.81, 2.35, 0.59], [7.2, 14.03, 7.13], [3.3, 11.9, 0.53], [11.67, 4.76, 11.46], [3.38, 3.19, 8.94], [1.32, 4.52, 12.24], [3.89, 1.81, 5.25], [0.66, 9.93, 7.55], [7.39, 12.68, 14.02], [10.61, 12.59, 2.89], [13.02, 0.72, 2.13], [11.41, 1.35, 6.4], [3.22, 8.56, 13.18], [3.53, 11.02, 10.56], [5.23, 5.83, 2.08], [6.11, 7.07, 6.44], [9.26, 10.03, 12.04], [5.97, 0.77, 10.62], [3.57, 9.27, 3.4], [7.39, 10.94, 4.64]]}}, "density": {"method": "The volume that VASP's r²SCAN+rVV10 gave after the learned potential's quench.", "known_error": "It was about 4% under the measured density in 32 chalcogenide glasses and films.", "g_per_cm3": 5.05}, "thermal_conductivity": {"method": "Calculated by the harmonic theory of Allen and Feldman, in r²SCAN+rVV10 without spin, by our plane-wave PAW DFT code. That relaxed the cell's atoms again at its volume, to 0.003 eV/Å, and found its force constants by perturbation theory, at 300 eV and Γ. They were interpolated to 4×4×4 wavevectors, with the long-ranged forces of the Born charges. A mode's diffusivity sums its couplings to the others by the heat flux, and we gave that sum's delta function a Gaussian's standard deviation of 0.38 meV, which is four spacings of the lower half of the modes. The modes have Bose–Einstein statistics, and the structure is frozen at every temperature. Anharmonicity, the long free paths of sound waves, any electrons' heat and a film's interfaces are left out.", "known_error": "It usually reads low, and it failed its check on changes. For about 35 chalcogenide glasses and films at room temperature, it gave a median of about 0.75 of the measured value, and 0.6 to 1.15 for eight in ten. Most bulk selenides read about 0.7, as did Ge₂Sb₂Te₅, the best-measured film, while one laboratory's films and two Te-rich glasses mostly read high. It followed the changes among bulk Ge–Ga–Se glasses, but among like tellurides it did worse than assuming none. Other temperatures are unchecked, and many such glasses soften or crystallise below 600 K.", "at_300_k_w_per_m_k": 0.174, "along_x_y_and_z_at_300_k_w_per_m_k": [0.184, 0.154, 0.185], "by_temperature_w_per_m_k": {"100 K": 0.157, "150 K": 0.167, "200 K": 0.171, "250 K": 0.173, "300 K": 0.174, "400 K": 0.175, "500 K": 0.176, "600 K": 0.176}}, "dielectric_response": {"method": "Perturbation theory in r²SCAN+rVV10 by our DFT code, on one shifted k-point, with the ions' part from the harmonic modes at Γ. One soft mode can dominate that part in a cell.", "known_error": "These weren't checked against measurements, and defect levels in a quenched cell's gap can inflate them. In 99 chalcogenide cells the electronic constant was a median 6% above that of a method in VASP, and the static one 9%. In this cell, the program warned that the k-points may be too few for this response.", "electronic_dielectric_constant": 13.5, "static_dielectric_constant": 22.2, "mean_born_charges_e": {"Ge": 2.06, "Se": -2.08, "Te": -1.61}}, "notes_on_the_results": {"remarks": ["1 of the 6 melts showed Bragg peaks at first, and ended amorphous only when cooled again, faster."]}, "run_times": ["r²SCAN+rVV10 relaxation, perturbation theory with a field and Allen–Feldman sums in our DFT code (100 atoms): 1,098 s on 16 vCPUs (AMD EPYC)."]}